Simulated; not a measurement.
{"material": "amorphous Tb₀.₆Si₀.₄O₁.₇ on GaN", "family": "amorphous insulators on GaN and silicon carbide", "design": {"channel": "GaN", "host": "Tb", "guest": "Si", "share": 0.4, "nitrogen": 0}, "what": "one cell of amorphous Tb₀.₆Si₀.₄O₁.₇", "formula": "Tb24O68Si16", "method": "Quenched from the melt with the learned potential PET-MAD, which also gave the vibrations, and relaxed with its cell in r²SCAN (our DFT code). The gap with vibrations is from one snapshot, so its difference from the gap at rest is noisy. A gap is at Γ. It passes over one filled level for every 20 anions, and up to as many empty ones that are spread over fewer than ten atoms. The optical permittivity is from r²SCAN in VASP.", "check_against_measurements": {"summary": "Barriers for holes were compared with 18 photoemission values from three groups, mostly of simple oxides on GaN. A change of insulator within one group's values was 0.63 eV off, against 1.03 eV for predicting no change, but among the metal oxides alone it was hardly better than predicting no change. Barriers for electrons failed the same check (1.6 eV off, no better than no change), and oxynitrides, the interface's own dipole and the other properties are unchecked.", "properties": {"barrier for holes": {"bar": "missed, with an error in a change of 0.63 eV, where 0.5 was allowed and predicting no change gives 1.03", "least_change_taken_as_resolved": "0.65 eV"}}, "failed": {"barrier for electrons": "an error in a change of 1.63 eV, against a bar of 0.50 and 1.60 for predicting no change"}}, "known_limit": "Against 12 measured cases on GaN and SiC, ten of this method's conduction edges were within about 0.8 eV, as often high as low. MgO's was about 3 eV too low, and that of an oxide of Al and Ti 1.5 eV too high. So a change in the barrier for electrons between insulators was no better than predicting none. Where our DFT code holds a lanthanide's 4f shell in the core, it uses pslibrary's PAW files with an added f projector. That projector was set by agreement with VASP, so a repeat in VASP isn't wholly independent.", "caveats": ["The learned potential treated Tb as Y. DFT has Tb with its 4f shell in the core, so the edges leave out any 4f levels.", "By our own rule, a cell is partly crystallised if its cations' strongest Bragg peak is over half a perfect crystal's. Glassy ones have 0.15 to 0.4 of it, and some lie between.", "The hybrid's gaps of these glasses can miss those of real films by about 2 eV either way. Silica's is 9.9 eV against a measured 8.9 (Afanas'ev and Stesmans, 2000), and MgO's barriers on GaN are 2.3 eV for holes and 0.1 for electrons, against a measured 1.2 and 2.8 (Supardan and colleagues, 2019)."], "quench_ps": 13.8, "partly_crystallised": false, "density_g_cm3": 5.449, "optical_permittivity_zz": 2.962, "gap_ev": {"r2scan": 4.315, "hse06": 5.324, "dielectric_dependent_pbe0": 6.856, "dielectric_dependent_pbe0_with_vibrations": 6.578}, "cations": {"Si": {"anions_around": 4.0, "median_bond_angstrom": 1.63}, "Tb": {"anions_around": 6.208, "median_bond_angstrom": 2.333}}, "largest_force_left_ev_angstrom": 0.047, "structure_from_learned_potential": {"lattice_angstrom": [[11.816, 0.0, 0.0], [0.0, 11.816, 0.0], [0.0, 0.0, 11.816]], "sites_fractional": [["O", 0.1549, 0.4924, 0.7276], ["O", 0.6686, 0.3596, 0.2021], ["O", 0.0213, 0.6732, 0.2087], ["O", 0.9123, 0.3556, 0.8029], ["O", 0.988, 0.0435, 0.7753], ["O", 0.1519, 0.1612, 0.7013], ["Tb", 0.4452, 0.9253, 0.4847], ["Tb", 0.9858, 0.8466, 0.0921], ["Tb", 0.5978, 0.1392, 0.5701], ["O", 0.7122, 0.844, 0.8448], ["Tb", 0.7816, 0.4087, 0.9482], ["O", 0.0675, 0.8421, 0.9349], ["O", 0.2992, 0.4485, 0.3732], ["Tb", 0.8034, 0.3469, 0.4513], ["Tb", 0.3588, 0.7824, 0.1972], ["O", 0.8443, 0.2355, 0.0097], ["Si", 0.6263, 0.93, 0.188], ["Tb", 0.0048, 0.4903, 0.2216], ["O", 0.8322, 0.9399, 0.6742], ["O", 0.6303, 0.7019, 0.9929], ["Si", 0.9359, 0.7848, 0.5304], ["Si", 0.1215, 0.0608, 0.7938], ["Tb", 0.2536, 0.8376, 0.9115], ["O", 0.0452, 0.1414, 0.205], ["O", 0.1116, 0.3246, 0.9632], ["O", 0.2835, 0.1195, 0.251], ["Si", 0.0778, 0.7431, 0.3133], ["O", 0.3609, 0.5837, 0.6913], ["O", 0.6764, 0.8317, 0.2644], ["O", 0.4444, 0.7647, 0.3731], ["Si", 0.599, 0.6122, 0.0885], ["O", 0.4468, 0.0251, 0.6505], ["O", 0.9102, 0.2639, 0.5993], ["O", 0.4338, 0.7776, 0.8086], ["Tb", 0.5977, 0.1895, 0.2945], ["O", 0.692, 0.0486, 0.2106], ["Si", 0.7148, 0.8046, 0.9758], ["O", 0.312, 0.2595, 0.0647], ["O", 0.7696, 0.0587, 0.5148], ["Si", 0.4201, 0.4466, 0.3093], ["O", 0.6476, 0.0868, 0.8477], ["O", 0.2856, 0.2926, 0.8366], ["O", 0.858, 0.459, 0.1139], ["Tb", 0.2434, 0.2964, 0.2474], ["Tb", 0.7198, 0.1067, 0.0281], ["Si", 0.4449, 0.697, 0.6964], ["Si", 0.2499, 0.3301, 0.9618], ["O", 0.2744, 0.9031, 0.0888], ["O", 0.3061, 0.4575, 0.9783], ["O", 0.2008, 0.7194, 0.7708], ["Tb", 0.3767, 0.0607, 0.0872], ["O", 0.4473, 0.3159, 0.2759], ["Tb", 0.1003, 0.3332, 0.7707], ["Tb", 0.5447, 0.9296, 0.7875], ["O", 0.5126, 0.2245, 0.7322], ["O", 0.1751, 0.468, 0.1544], ["O", 0.6258, 0.2949, 0.9237], ["O", 0.2611, 0.94, 0.4688], ["O", 0.8622, 0.2291, 0.3252], ["O", 0.8092, 0.8297, 0.4846], ["O", 0.5081, 0.6737, 0.1695], ["O", 0.0625, 0.3303, 0.3132], ["Tb", 0.3493, 0.1288, 0.7657], ["Si", 0.6223, 0.2178, 0.8117], ["O", 0.5011, 0.5315, 0.3766], ["O", 0.9094, 0.7118, 0.6422], ["O", 0.6629, 0.9117, 0.0499], ["O", 0.2074, 0.9581, 0.7574], ["O", 0.1537, 0.0944, 0.9211], ["Tb", 0.6058, 0.6865, 0.3362], ["O", 0.3905, 0.4868, 0.1746], ["Si", 0.2815, 0.5308, 0.0934], ["Tb", 0.9476, 0.0762, 0.5871], ["O", 0.6453, 0.2739, 0.4566], ["O", 0.7263, 0.2547, 0.7243], ["Tb", 0.3323, 0.6303, 0.4555], ["O", 0.6199, 0.9123, 0.5921], ["O", 0.7753, 0.5532, 0.8491], ["O", 0.4047, 0.0122, 0.8986], ["O", 0.2125, 0.713, 0.3292], ["Tb", 0.1635, 0.016, 0.3362], ["O", 0.8443, 0.7755, 0.0031], ["O", 0.4876, 0.9351, 0.1868], ["Si", 0.7568, 0.4628, 0.2088], ["O", 0.5928, 0.4937, 0.0253], ["Tb", 0.906, 0.8852, 0.8379], ["O", 0.8284, 0.482, 0.3257], ["O", 0.6952, 0.5879, 0.1912], ["O", 0.5382, 0.1666, 0.1026], ["O", 0.0221, 0.8932, 0.5532], ["O", 0.9989, 0.7176, 0.4251], ["Tb", 0.1957, 0.8391, 0.6111], ["Si", 0.7518, 0.93, 0.5643], ["Tb", 0.0045, 0.1572, 0.0232], ["Si", 0.9945, 0.2071, 0.3167], ["O", 0.2799, 0.6634, 0.0709], ["Si", 0.2205, 0.6053, 0.6975], ["O", 0.5216, 0.0785, 0.4195], ["O", 0.0413, 0.1287, 0.4232], ["O", 0.7923, 0.4443, 0.621], ["O", 0.8998, 0.0009, 0.0094], ["O", 0.3852, 0.7722, 0.5927], ["Tb", 0.5022, 0.3419, 0.0725], ["Si", 0.8363, 0.3349, 0.6925], ["O", 0.1888, 0.6497, 0.5688], ["Tb", 0.7515, 0.6172, 0.6953], ["O", 0.0653, 0.874, 0.2694], ["O", 0.5723, 0.6629, 0.6633]]}, "structure_after_r2scan": {"lattice_angstrom": [[11.557, 0.289, 0.138], [0.289, 11.851, 0.102], [0.138, 0.102, 11.917]], "sites_fractional": [["O", 0.1299, 0.5035, 0.7223], ["O", 0.6665, 0.3574, 0.1835], ["O", 0.0203, 0.6806, 0.2155], ["O", 0.8948, 0.3485, 0.8015], ["O", 0.983, 0.0124, 0.7912], ["O", 0.123, 0.1559, 0.7122], ["Tb", 0.4614, 0.9139, 0.4787], ["Tb", 0.9661, 0.8552, 0.1021], ["Tb", 0.5888, 0.1369, 0.5663], ["O", 0.7164, 0.8182, 0.8175], ["Tb", 0.7784, 0.4113, 0.9524], ["O", 0.0679, 0.8465, 0.9532], ["O", 0.3042, 0.4529, 0.3767], ["Tb", 0.7747, 0.3609, 0.4576], ["Tb", 0.3628, 0.7808, 0.1976], ["O", 0.8431, 0.2397, 0.0021], ["Si", 0.6383, 0.9164, 0.1671], ["Tb", 0.0036, 0.5, 0.2411], ["O", 0.8414, 0.9357, 0.6749], ["O", 0.6266, 0.7071, 0.9779], ["Si", 0.9497, 0.7875, 0.5333], ["Si", 0.109, 0.0552, 0.8115], ["Tb", 0.25, 0.8211, 0.9267], ["O", 0.0676, 0.1802, 0.2278], ["O", 0.1009, 0.3407, 0.9657], ["O", 0.2942, 0.1137, 0.2522], ["Si", 0.0834, 0.7473, 0.3132], ["O", 0.3364, 0.5964, 0.7257], ["O", 0.7014, 0.8091, 0.2265], ["O", 0.4627, 0.7548, 0.3689], ["Si", 0.5972, 0.6088, 0.0644], ["O", 0.4337, 0.0167, 0.6463], ["O", 0.9027, 0.2727, 0.5928], ["O", 0.417, 0.7866, 0.8082], ["Tb", 0.601, 0.179, 0.2871], ["O", 0.6956, 0.0324, 0.1999], ["Si", 0.7207, 0.7987, 0.9517], ["O", 0.3042, 0.2595, 0.0631], ["O", 0.7719, 0.0639, 0.5213], ["Si", 0.4233, 0.4424, 0.3041], ["O", 0.6551, 0.0829, 0.8389], ["O", 0.2754, 0.2972, 0.8365], ["O", 0.8776, 0.4347, 0.1282], ["Tb", 0.2419, 0.2923, 0.2515], ["Tb", 0.7269, 0.1048, 0.0189], ["Si", 0.4351, 0.6917, 0.7103], ["Si", 0.2417, 0.3359, 0.9623], ["O", 0.2821, 0.904, 0.0864], ["O", 0.3033, 0.4578, 0.9801], ["O", 0.1494, 0.731, 0.7712], ["Tb", 0.3827, 0.0596, 0.0846], ["O", 0.4459, 0.3109, 0.2681], ["Tb", 0.0882, 0.3398, 0.7753], ["Tb", 0.5457, 0.929, 0.7845], ["O", 0.503, 0.2158, 0.7316], ["O", 0.1711, 0.4719, 0.1591], ["O", 0.6235, 0.2923, 0.9131], ["O", 0.2731, 0.9349, 0.4616], ["O", 0.8642, 0.2519, 0.3355], ["O", 0.8225, 0.8366, 0.4848], ["O", 0.5111, 0.666, 0.1577], ["O", 0.0659, 0.351, 0.3487], ["Tb", 0.338, 0.1263, 0.769], ["Si", 0.6184, 0.2132, 0.8048], ["O", 0.5144, 0.5197, 0.361], ["O", 0.9203, 0.7136, 0.6457], ["O", 0.6691, 0.9106, 0.0244], ["O", 0.2119, 0.9607, 0.7765], ["O", 0.1412, 0.1053, 0.9296], ["Tb", 0.6253, 0.6669, 0.3093], ["O", 0.3901, 0.4882, 0.1723], ["Si", 0.2779, 0.5321, 0.0942], ["Tb", 0.9495, 0.0816, 0.6067], ["O", 0.6259, 0.2723, 0.449], ["O", 0.7154, 0.2529, 0.7087], ["Tb", 0.3392, 0.6306, 0.453], ["O", 0.6262, 0.9143, 0.5943], ["O", 0.8024, 0.5637, 0.8607], ["O", 0.4164, 0.0246, 0.8984], ["O", 0.2215, 0.7105, 0.3241], ["Tb", 0.1642, 0.0193, 0.3394], ["O", 0.8543, 0.7773, 0.9796], ["O", 0.4976, 0.9226, 0.1779], ["Si", 0.7573, 0.4531, 0.2006], ["O", 0.5808, 0.4951, 0.0], ["Tb", 0.9472, 0.8261, 0.808], ["O", 0.7898, 0.4973, 0.3255], ["O", 0.7067, 0.5763, 0.1488], ["O", 0.5432, 0.1646, 0.0988], ["O", 0.0359, 0.8913, 0.5584], ["O", 0.0096, 0.7168, 0.4281], ["Tb", 0.2168, 0.855, 0.6194], ["Si", 0.7612, 0.9338, 0.5677], ["Tb", 0.0063, 0.1733, 0.0502], ["Si", 0.001, 0.2303, 0.3427], ["O", 0.277, 0.665, 0.0677], ["Si", 0.1948, 0.6173, 0.7017], ["O", 0.5268, 0.0696, 0.4132], ["O", 0.0434, 0.1354, 0.438], ["O", 0.7747, 0.4533, 0.6288], ["O", 0.906, 0.0241, 0.0644], ["O", 0.3966, 0.7607, 0.5926], ["Tb", 0.4982, 0.3414, 0.064], ["Si", 0.8239, 0.3369, 0.6892], ["O", 0.1937, 0.666, 0.5717], ["Tb", 0.7511, 0.6284, 0.7115], ["O", 0.07, 0.8787, 0.272], ["O", 0.564, 0.6416, 0.6927]]}, "run_times": ["r²SCAN and HSE06 on the channel's crystal in our DFT code (4 atoms): 11 s on 16 vCPUs (Intel Xeon).", "melt, quench and vibrations of the glass with PET-MAD, 6 runs (108 atoms): 1,714 to 2,424 s each on 4 vCPUs (AMD EPYC).", "r²SCAN relaxation of the glass in our DFT code, 6 runs (108 atoms): 284 to 584 s each on 16 vCPUs (Intel Xeon).", "levels of the glass in our DFT code, once with HSE06 and twice with dielectric-dependent PBE0, 6 runs (108 atoms): 328 to 396 s each on 16 vCPUs (Intel Xeon).", "melt and quench of the insulator on the channel with PET-MAD, 10 runs (285 atoms): 568 to 1,985 s each on 16 vCPUs (AMD EPYC, Intel Xeon).", "r²SCAN relaxation of the stack in our DFT code, 10 runs (375 atoms): 320 to 768 s each on 16 vCPUs (AMD EPYC, Intel Xeon)."]}